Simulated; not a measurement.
{"formula": "Hf2CP", "space_group": "P6_3/mmc", "property": "Raman spectrum", "method": {"name": "harmonic modes at Γ, from force constants by perturbation theory in r²SCAN", "program": "The DFT code, with our own scripts for the modes and their symmetries", "known_error": "In our tests on 8 metals, half of 23 measured Raman lines were met within 2.1%, but three were 13 to 15% off."}, "notes": ["The lines' areas aren't calculated.", "The k-points can move a metal's low modes far: in our tests a denser mesh raised one by half in one metal, and made a large imaginary one real in another.", "The values leave out spin–orbit coupling."], "caution": "Some of these results are doubtful; see the notes after them.", "values": {"lines_allowed_by_symmetry": 4, "strongest_line_cm-1": null, "strongest_line_percent_of_area": null, "strongest_line_efficiency_1e-9_per_cm_per_sr": null, "total_efficiency_1e-9_per_cm_per_sr": null, "lines": [{"frequency_cm-1": 106, "symmetry": "E2g", "kinetic_energy_and_motion": "Hf 93%"}, {"frequency_cm-1": 129, "symmetry": "E1g", "kinetic_energy_and_motion": "Hf 100%"}, {"frequency_cm-1": 210, "symmetry": "A1g", "kinetic_energy_and_motion": "Hf 100%"}, {"frequency_cm-1": 278, "symmetry": "E2g", "kinetic_energy_and_motion": "P 93%"}], "optical_modes_by_where_symmetry_allows_them": {"Raman": "A1g + E1g + 2E2g", "infrared": "2A2u + 2E1u", "neither Raman nor infrared": "2B1g + 2B2u + 2E2u"}}, "structure": {"cell": {"a": 3.422, "c": 11.964}, "sites": [["Hf", "4f", "1/3", "2/3", 0.6046], ["C", "2a", 0, 0, 0], ["P", "2c", "1/3", "2/3", 0.25]], "relaxed_in": "r²SCAN", "starting_structure": "a calculated one, made by putting other elements into a structure from the Materials Project or the Crystallography Open Database and relaxing it with the learned potential PET-OMat"}, "ground_state": {"method": "r²SCAN", "program": "dft", "energy_above_hull_meV_per_atom": 25, "magnetic_order": "none"}, "notes_on_the_results": {"notes": ["In r²SCAN the crystal has no gap, so any laser would be in resonance.", "A separate calculation of its harmonic spectrum, by frozen waves, found no imaginary mode at its own wavevectors."]}, "run_times": {"this_property": ["r²SCAN DFPT Γ-point phonons with their ground state (8 atoms, 1,125 k-points): 7.8 min on 16 vCPUs (Intel Xeon)."]}}